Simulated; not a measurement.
{"formula": "Na4MnNp3N8", "space_group": "P-1", "property": "refractive index and optical absorption", "method": {"name": "r²SCAN by independent particles, moved to HSE06's gap, without excitons, local fields, phonons or spin–orbit coupling", "program": "dft", "known_error": "We have no test on magnets, and in our tests on 54 other crystals with direct gaps over 1.2 eV, it missed the refractive index measured below the gap by 3% on average."}, "notes": ["Spin–orbit coupling, which is left out, splits a partly filled f shell, and may change the gap and this spectrum markedly.", "HSE06 can hold up moments and open a false gap in a compound that is really a metal, as many with one d electron or a mixed valence are.", "The onsets share the error of HSE06's gap. We have no test on such magnets, and in our tests on four magnetic dioxides of actinides HSE06 missed the measured gap by 0.3 eV on average.", "Coordinates of k are in the reciprocal axes of the conventional cell.", "The remaining notes are on the crystal's structure and ground state.", "One of its competing phases is an azide, and r²SCAN makes azides too stable beside N₂. So an azide can seem stable though the real one would release energy by giving off N₂.", "A partly filled 5f shell has several states in r²SCAN, and a calculation can end in one that is up to 0.1 eV per atom above the lowest, with another gap and another ranking of the magnetic orders. An order of the 5f electrons can distort a crystal far more here than it really does: in our tests it strained a cubic one by 3.5%.", "The ground state's moments on neptunium are the spins alone, without the orbital moments that spin–orbit coupling brings. The real moments on neptunium, and their order, may be quite different, or they may vanish.", "r²SCAN puts the filled 5f levels of neptunium too high and the empty ones too low, so the real gap may be much wider than r²SCAN's.", "The ground state's two gaps alone don't show whether spin–orbit coupling has inverted the bands.", "With spin–orbit coupling a gap in r²SCAN is usually too narrow, unless the bands are inverted, so it needn't be nearer the real one than the gap without.", "r²SCAN can choose the wrong magnetic order, or give one to a crystal that really has none."], "caution": "Some of these results are doubtful; see the notes after them.", "structure": {"cell": {"a": 6.526, "b": 6.702, "c": 6.79, "alpha": 117.63, "beta": 116.72, "gamma": 93.06}, "sites": [["Na", "1a", 0, 0, 0], ["Na", "1b", 0, 0, 0.5], ["Na", "1d", 0.5, 0, 0], ["Na", "1f", 0.5, 0, 0.5], ["Mn", "1c", 0, 0.5, 0], ["Np", "1e", 0.5, 0.5, 0], ["Np", "1g", 0, 0.5, 0.5], ["Np", "1h", 0.5, 0.5, 0.5], ["N", "2i", 0.2126, 0.6729, 0.9447], ["N", "2i", 0.2466, 0.7117, 0.5216], ["N", "2i", 0.2679, 0.3236, 0.0437], ["N", "2i", 0.2882, 0.3038, 0.5242]], "relaxed_in": "r²SCAN", "starting_structure": "a calculated one from the Alexandria database"}, "values": {"refractive_index_at_long_wavelengths": 2.81, "electronic_permittivity": 8.11, "refractive_index_at_589_nm": 2.27, "refractive_index_at_589_nm_by_polarisation": {"at 55° from c": 1.16, "nearly perpendicular to the ac plane": 2.29, "at 30° from a": 3.36}, "birefringence_at_long_wavelengths": 1.139, "birefringence_at_589_nm": 2.197, "abbe_number": null, "onset_of_direct_absorption_at_1_per_μm_eV": 1.54, "onset_above_band_gap_eV": 0.01, "onset_of_direct_absorption_at_10_per_μm_eV": 1.59, "direct_absorption_at_589_nm_per_μm": 15, "efficiency_of_an_ideal_solar_cell_0.5_μm_thick_by_direct_absorption_percent": 31.4}, "ground_state": {"method": "r²SCAN", "program": "dft", "energy_above_hull_meV_per_atom": null, "magnetic_order": "ferrimagnetic"}, "notes_on_the_results": {"notes": ["Every transition is moved up by 1.24 eV, which makes the least direct gap 1.54 eV, as in HSE06. That is also its band gap, to within 0.02 eV. The calculated cell is nearly 4 copies of a smaller one, whose bands it folds together, so the least direct gap here may be an indirect gap of that smaller cell.", "The transition across r²SCAN's least direct gap, at the zone-boundary point k = (0, 0.5, −0.5) in this cell's folded zone, is weak: its Kane energy 2|p|²/m is 0.45 eV, as a mean over polarisations. No transition at that point up to 3.0 eV higher has a mean Kane energy of 1 eV. But absorption is strong just above that gap, so the transition across the least direct gap doesn't describe the edge.", "Some polarisation reaches 1 per μm at 1.54 eV, and at 2.48 eV all of them do, a spread of 0.94 eV. The first polarisation lies at 57° from a and the last perpendicular to the ac plane, 84° apart.", "Up to 9 eV, the mean ε₂, smoothed by 0.1 eV, has peaks of 10 at 1.7 eV and 7.5 at 5.6 eV.", "Light of 589 nm lies above the direct gap, so the index there is the real part of a complex one, which we haven't tested and which can change fast with the wavelength. The mean index rises by 0.1820 from 656 to 486 nm, for an Abbe number of 7.0, which doesn't count, since the crystal absorbs at or near those wavelengths.", "The mean indices, the absorption, its onsets and the efficiency are from n and k averaged over the three principal polarisations, whose permittivities are the eigenvalues of the complex tensor. The electronic permittivity is the mean of those eigenvalues in the static limit, and so needn't be the mean index squared. At 589 nm the three polarisations have indices of 1.18, 2.30 and 3.35, and coefficients 4πk/λ of 38, 0.93 and 5.6 per μm. The onsets that are given for single polarisations are for linear ones, which needn't be these. Where the polarisations differ much, a real film or powder can be far from their mean, depending on its grains' size and orientation. Strong transitions at lower photon energies push at least one polarisation's ε₁ near or below zero there. Local fields and those transitions' lifetimes would move and weaken that resonance, so the values at this wavelength are only rough.", "Sunlight (AM1.5G) offers 27.9 mA/cm² above the band gap of 1.53 eV, of which a film 500 nm thick on a mirror, with no reflection at its front, absorbs 27.6. With only the radiative loss of a perfect absorber with that gap, a film's efficiency would be 31.4%. That is as uncertain as the absorption near the edge.", "The shift exceeds the gap that it corrects, so the strength of the absorption near the edge is uncertain. Where that absorption is strong, the index is uncertain too, even at long wavelengths. In a magnet one shift for all transitions is crude, and those within an ion's own shell, which colour many such crystals, are missing. With Np, spin–orbit coupling could lower the edge by anything from almost nothing to about 1.2 eV, and no value from this spectrum is corrected for that. If p, d or f levels of Np form a band edge, spin–orbit coupling mixes them, which can brighten a weak or forbidden transition, though not one that parity forbids, and can shrink the spread between polarisations. r²SCAN misplaces the f levels of Np, so the transitions from or to them are unreliable.", "The remaining notes are on the crystal's structure and ground state.", "The crystal's relaxation began in space group C2/m with 16 atoms in the primitive cell, and didn't keep that symmetry."]}, "run_times": {"this_property": ["HSE06 single point with band energies, 2 runs (16 atoms, 36 k-points, bands at 6 k-points, spin-polarised): 10 to 13 min each on 16 vCPUs (Intel Xeon).", "PBEsol+U single point, 2 runs (16 atoms, 3×3×3 k-mesh, spin-polarised): 36 to 61 s each on 4 vCPUs (Intel Xeon).", "PBEsol+U search for the lowest filling of the orbitals (16 atoms, 3×3×3 k-mesh, spin-polarised, light settings): 87 s on 4 vCPUs (Intel Xeon).", "r²SCAN single point with independent-particle optics, 2 runs (16 atoms, 240 k-points, spin-polarised): 3.5 min (1 k-point for the optics, 60 empty bands) and 23 min (89 empty bands, k·p interpolation between the k-points) on 16 vCPUs (Intel Xeon).", "Together these used 13 vCPU-hours."]}}